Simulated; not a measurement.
{"formula": "BrF3", "space_group": "Cmc2_1", "property": "relaxed structure and formation energy", "method": {"name": "r²SCAN+rVV10", "program": "dft", "known_error": "On crystals of molecules or chains in our tests, it missed measured formation enthalpies by 0.07 eV per atom and volumes by 3% on average; but in 131 F-rich crystals, r²SCAN+rVV10, mostly without a U, made every volume smaller than the measured one, by 6% on average. Its competing phases and elements may have used any of our builds. Put on one zero, their energies agreed within 0.13 meV per atom in nine of ten, but about one magnetic run in fifty ended in another state."}, "notes": ["The hull is built from a list of measured and predicted phases of these elements, in the same method. Most of those were relaxed by a learned potential and then loosely by DFT, which in a few left the potential's cell as it was.", "A label such as F1 counts that element's sites, in the structure's order.", "The formation energy is relative to solid Br₂ and F₂ molecules.", "The gap of a halide in r²SCAN+rVV10 is typically 25 to 35% too narrow, by our tests."], "values": {"formation_energy_eV_per_atom": -0.959, "energy_above_hull_meV_per_atom": 0, "cohesive_energy_eV_per_atom": 1.99, "band_gap_eV": 2.76, "gap_is_direct": false, "least_direct_gap_eV": 2.97, "density_g_per_cm3": 3.81, "volume_Å3_per_atom": 14.91, "magnetic_order": "none", "dimensions_of_bonding": 1, "is_polar": true, "nearest_neighbours_Å": {"Br–F": 1.76}, "neighbours": {"Br": "4 F at 1.76 to 2.25 Å", "F1": "2 Br at 2.01 and 2.25 Å (134° apart)", "F2": "1 Br at 1.76 Å", "F3": "1 Br at 1.80 Å"}, "lowest_mixture_of_other_formulas": [{"formula": "BrF5", "space_group": "P-1", "share_of_atoms": 0.9, "formation_energy_eV_per_atom": -1.036, "structure_is_by_analogy": true}, {"formula": "Br2", "share_of_atoms": 0.1}], "energy_above_that_mixture_meV_per_atom": -27}, "measured": ["Measured at 153 K: a = 5.315 Å, b = 7.305 Å and c = 6.624 Å (Zhurnal Neorganicheskoi Khimii 36, 1393, 1991; COD 1536698). The relaxed volume is 7.2% smaller. In the measured cell, the relaxed fractional coordinates put every atom within 0.13 Å of its measured place. One Br atom's 3 nearest F in the measured crystal lie at a mean of 1.79 Å, and in the relaxed one the same atoms lie at a mean of 1.86 Å. Either the calculation or the measurement may be at fault, since published coordinates are often much less sure than the cell.", "Measured: volume 16.07 Å³/atom (diffraction)."], "structure": {"cell": {"a": 5.159, "b": 7.319, "c": 6.318}, "sites": [["Br", "4a", 0, 0.1582, 0], ["F", "4a", 0, 0.0805, 0.6562], ["F", "4a", 0, 0.2569, 0.2541], ["F", "4a", 0, 0.3847, 0.8897]], "relaxed_in": "r²SCAN+rVV10", "before_relaxation": {"source": "a measured one from the Crystallography Open Database", "space_group": "Cmc2_1", "cell": {"a": 5.315, "b": 7.305, "c": 6.624}, "sites": [["Br", "4a", 0, 0.1585, 0], ["F", "4a", 0, 0.0642, 0.6448], ["F", "4a", 0, 0.2588, 0.2332], ["F", "4a", 0, 0.3823, 0.896]]}}, "notes_on_the_results": {"notes": ["DFT reaches this structure both by itself and after a learned potential has taken the relaxation's first steps. No distortion of lower symmetry was looked for, except any that an order of spins or orbitals brings, so the crystal may be unstable against one.", "Its volume ends 7% smaller than in the measured structure from which it began. The calculation leaves out thermal and zero-point expansion.", "Through its 4 F, Br shares corners with 2 Br (Br–F–Br 134°).", "The strongest bonds, judged by their lengths, form chains, and the shortest contact between those is F–F at 2.76 Å.", "Another structure of this formula, one built by analogy with a form of ClF₃, in space group P2_1/c, made of separate Br₄F₁₂ molecules, lies 7 meV per atom above the crystal.", "No moments survive from a start with parallel spins.", "The band gap is indirect, from the zone-boundary point k = (0, 1, 0) to Γ. The least direct gap lies at the zone-boundary point k = (0, 1, 0). Here k is in the reciprocal axes of the conventional cell."]}, "run_times": {"relaxation_and_ground_state": ["r²SCAN+rVV10 single point, 2 runs (8 atoms, spin-polarised): 6 s (72 k-points) and 6 s (96 k-points) on 4 vCPUs (Intel Xeon 6975P-C).", "r²SCAN+rVV10 relaxation, 4 runs (8 atoms): from 9 s (72 k-points, 11 steps) to 12 s (294 k-points, 2 steps) on 4 vCPUs, summing to 42 s.", "r²SCAN+rVV10 relaxation (8 atoms, 48 k-points, 7 steps): 5 s on 16 vCPUs (AMD EPYC).", "r²SCAN+rVV10 single point with band energies, 2 runs (8 atoms, 96 k-points): 8 s (bands at 8 k-points) and 13 s (bands at 110 k-points) on 4 vCPUs (AMD EPYC).", "Together these used 6.3 vCPU-minutes."]}}